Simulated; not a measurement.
{"formula": "C13H16AuCl3N2", "space_group": "P-1", "property": "Mössbauer parameters", "of": {"nucleus": "197Au"}, "method": {"name": "r²SCAN+rVV10", "program": "dft", "known_error": "Those of linear gold(I) were 11 to 38% too small, and those of square-planar gold(III) up to 1.9 mm/s off, most of all where the measured one is near zero."}, "notes": ["Spin–orbit coupling is left out, which can move the gradients at and beside Au. In our tests it moved some heavy elements' by next to nothing, and Bi's in Bi₂Se₃ by over half.", "The line was fitted to shifts from −1.47 to +2.45 mm/s, so one outside that range may be further off.", "The remaining notes are on the crystal's structure and ground state.", "In a crystal of molecules, the gap in r²SCAN+rVV10 was typically 35 to 45% narrower than by G₀W₀ in our tests.", "With spin–orbit coupling a gap in r²SCAN+rVV10 is usually too narrow, so it needn't be nearer the real one than the gap without."], "structure": {"cell": {"a": 7.955, "b": 9.333, "c": 10.546, "alpha": 105.17, "beta": 100.66, "gamma": 93.21}, "sites": [["N", "2i", 0.0369, 0.1405, 0.2545], ["N", "2i", 0.1677, 0.7679, 0.6533], ["H", "2i", 0.1246, 0.3342, 0.1995], ["H", "2i", 0.1352, 0.5467, 0.6787], ["H", "2i", 0.1267, 0.1044, 0.0203], ["H", "2i", 0.147, 0.6737, 0.3852], ["H", "2i", 0.2036, 0.5688, 0.9451], ["H", "2i", 0.215, 0.5283, 0.4558], ["H", "2i", 0.2193, 0.9735, 0.3853], ["H", "2i", 0.3024, 0.4137, 0.8561], ["H", "2i", 0.3354, 0.9393, 0.9331], ["H", "2i", 0.3474, 0.8604, 0.5735], ["H", "2i", 0.3618, 0.6269, 0.3938], ["H", "2i", 0.4338, 0.8097, 0.299], ["H", "2i", 0.4316, 0.5907, 0.6778], ["H", "2i", 0.4267, 0.3013, 0.3808], ["H", "2i", 0.49, 0.791, 0.0727], ["H", "2i", 0.5008, 0.781, 0.7682], ["Au", "2i", 0.1525, 0.0799, 0.6393], ["C", "2i", 0.0335, 0.2849, 0.2441], ["C", "2i", 0.0879, 0.8929, 0.6815], ["C", "2i", 0.0944, 0.6574, 0.697], ["C", "2i", 0.1582, 0.0449, 0.2063], ["C", "2i", 0.1927, 0.0385, 0.0804], ["C", "2i", 0.2303, 0.4538, 0.934], ["C", "2i", 0.2442, 0.963, 0.2857], ["C", "2i", 0.2545, 0.638, 0.4457], ["C", "2i", 0.3127, 0.7493, 0.5833], ["C", "2i", 0.3104, 0.9453, 0.0319], ["C", "2i", 0.3637, 0.8719, 0.2371], ["C", "2i", 0.3963, 0.862, 0.11], ["C", "2i", 0.4637, 0.7023, 0.6684], ["Cl", "2i", 0.0317, 0.3388, 0.8889], ["Cl", "2i", 0.2517, 0.294, 0.5919], ["Cl", "2i", 0.3542, 0.4446, 0.09]], "relaxed_in": "r²SCAN+rVV10", "starting_structure": "a measured one from the Crystallography Open Database"}, "values": {"sites": {"Au": {"isomer_shift_mm_per_s": null, "quadrupole_splitting_mm_per_s": -6.57, "Vzz_1e21_V_per_m2": -61.9, "asymmetry": 0.03, "Vzz_axis": "towards a neighbouring C"}}}, "ground_state": {"method": "r²SCAN+rVV10", "program": "dft", "energy_above_hull_meV_per_atom": 220, "magnetic_order": "none"}, "notes_on_the_results": {"notes": ["The parameters are for atoms at rest. Velocities are for the γ ray of 77.3 keV. The splitting has the sign of eQVzz, for the ground level's tabulated quadrupole moment Q of +547 mb (Stone, IAEA, INDC(NDS)-0833, 2021).", "At Au the isomer shift comes out as +3.78 mm/s.", "By Löwdin's projections in the DFT code, Au's d orbitals hold 9.59 electrons, and dxy + dx²−y² − (dxz + dyz)/2 − dz² is +0.33, with z along the axis of Vzz. These counts move charge from anions to cations, so they compare only between sites with like neighbours, and to about 0.03 electron. A positive imbalance makes Vzz more positive, but uneven p orbitals, which aren't counted, often outweigh it.", "The isomer shift is against a source in Pt, from the density at the nucleus by a straight line that is fitted to the measured shifts of 12 sites. It misses those by nearly a fifth of their range, so the shift isn't given as a value."]}, "run_times": {"this_property": ["r²SCAN+rVV10 single point with electric field gradients (70 atoms, 60 k-points): 3.4 min on 4 vCPUs (Intel Xeon).", "r²SCAN+rVV10 single point (70 atoms, 60 k-points): 84 s on 16 vCPUs (Intel Xeon).", "Together these used 36 vCPU-minutes."]}}